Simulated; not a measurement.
{"property": "binding energies and charge levels of a defect pair", "host": "SiGe, ordered as zinc blende (the real alloy is random)", "formula": "SiGe", "space_group": "F-43m", "defect": "Ga on a site of Si next to P on a site of Ge", "symbol": "Ga_Si–P_Ge", "method": "The defects' values and the gaps are calculated by DFT, and not measured. The main ones are the hybrid HSE06's, with r²SCAN's beside them where those were obtained. The program is the DFT code, a plane-wave PAW code, at 420 eV, with one mean-value k-point in each supercell. In every functional the cell is held at r²SCAN's lattice, and the host's sites and the distances between them are r²SCAN's. At each charge r²SCAN relaxed many starts in the small cell (sites, bonds made or broken, spins and random moves), and the best of those in the main cell. HSE06 then relaxed the best few at the charges that might be stable, with further starts where a carrier might settle on one atom. In the main cell the lowest states' energies add r²SCAN's change from that k-point to a 2×2×2 mesh. Charged cells have Kumagai and Oba's correction (Phys. Rev. B 89, 195205), by our own code, with the static permittivity. Band edges are the perfect crystal's in the same functional, a hybrid's from a coarse mesh plus r²SCAN's change to a fine one, and they aren't shifted to the measured gap. As a check of the size, r²SCAN's lowest structures were relaxed again in the large cell. There is no spin–orbit coupling, dispersion term or vibrational energy. Each run's spin is collinear and fixed. Open shells with no net spin were tried only on dangling bonds in a covalent crystal, or where some moments had turned over by themselves. Holes on separate anions were mostly tried only with parallel spins, so their net spin is undecided.", "known_error": "Against 60 measured levels of pairs, most of them in Si and none a deep one in an oxide, this method's HSE06 missed by 0.09 eV on average and by at most 0.42, so close levels or spins may be in the wrong order, and 14 of the 60 came out metastable or at or beyond a band's edge. Against 18 measured binding energies HSE06 missed by 0.21 eV on average and by at most 0.74, nearly always binding too strongly. Other functionals' values weren't checked against measurements. Levels in wide-gap oxides and nitrides are probably less sure, since they move with the share of exact exchange. The large cell moved about 95% of r²SCAN's levels and bindings by 0.09 eV or less, though it tends to move a layered host's further. Searching 61 defects again, with three times the random moves, found a lower state in HSE06 for 5 of them, by 0.2 to 0.5 eV, and at 7 of 183 stable charges.", "definitions": "The two parts are nearest neighbours of their kinds of site, and an interstitial lies beside its partner or on an atom beside it. A binding energy is the separate parts' energy less the pair's, so it's positive where they attract. At a fixed charge the parts share it in the cheapest way that their counted states allow, which may leave a hole (h⁺) or an electron (e⁻) to the crystal. At a given Fermi level each has its own stable charge, and electrons come and go at that level. A neutral defect is the lowest of its neutral state and its charged ones with their carriers given to the crystal, at the band's edge or self-trapped. Each charge has the lowest sites, shape and spin that were found for it, so a level may join states on unlike sites. Levels are thermodynamic. Stable charges, structures and unlabelled values are HSE06's. A level at or just beyond an edge is of a localised state, and may lie inside the real gap, above all where HSE06's is too narrow. Another functional's values are for the same charges, from its own valence band, and may lie outside its own gap. They're left out where no such state was obtained in it, or its lowest isn't counted. A state isn't counted if a carrier has over 30% of its weight spread on the far half of the atoms, so shallow, hydrogen-like levels are missing, and such a donor or acceptor shows as charged across the gap. Nor is one in which the host breaks down at an extreme charge, by joining its anions with more holes than the parts bring or by further atoms leaving their sites, though most that have a milder charge's shape do count, as do most pairs with v_O at +2. Such states weren't searched in full. A state's energy is its cell's less the perfect cell's, with its electrons exchanged at the valence band's top and no reservoir for its atoms. Its nearest atoms are in Å from its middle. An atom's moment is the spin in its share of the cell, which can be a neighbour's dangling bond's. A small v is a vacancy.", "notes_with_values_in_HSE06_unless_they_name_another_method": [], "band_gap_eV": {"HSE06": 1.1, "r2SCAN": 0.77}, "binding_energies": {"at_fixed_charge": [{"reaction": "Ga_Si(-1) + P_Ge(+1) → Ga_Si–P_Ge(0)", "binding_eV": {"HSE06": 0.68, "r2SCAN": 0.66, "r2SCAN_in_the_large_cell": 0.66}}], "by_fermi_level_in_HSE06": [{"fermi_level": "the valence band's top", "reaction": "Ga_Si(-1) + P_Ge(+1) → Ga_Si–P_Ge(0)", "binding_eV": {"HSE06": 0.68}}, {"fermi_level": "mid-gap", "reaction": "Ga_Si(-1) + P_Ge(+1) → Ga_Si–P_Ge(0)", "binding_eV": {"HSE06": 0.68}}, {"fermi_level": "the conduction band's bottom", "reaction": "Ga_Si(-1) + P_Ge(+1) → Ga_Si–P_Ge(0)", "binding_eV": {"HSE06": 0.68}}], "between_neutral_defects_in_HSE06": {"binding_eV": {"HSE06": 1.78}, "with_their_carriers_in_the_crystal": ["Ga_Si(-1)", "P_Ge(+1)"]}, "further_apart_in_r2SCAN": {"charge": 0, "about": "Some pairings beyond nearest neighbours, on the nearest pair's kinds of site, each relaxed once at its spin, with no search. A negative energy means that it's bound more strongly.", "pairings": [{"sites_apart_Å": 4.6, "energy_above_the_nearest_pair_eV": {"r2SCAN": 0.44}}]}}, "stable_charges_in_HSE06": [0], "charge_transition_levels": [], "parts_alone": {"Ga_Si": {"stable_charges_in_HSE06": [-1], "charge_transition_levels": []}, "P_Ge": {"stable_charges_in_HSE06": [1], "charge_transition_levels": []}}, "states": [{"method": "HSE06, with r²SCAN's change to the finer mesh in its energy", "charge": 0, "stable_for_fermi_levels_eV": [0.0, 1.1], "net_spin_μB": 0, "structure": "One Ga lies on a 4-fold site of Si, with 3 Ge at 2.43 Å and 1 P at 2.44 Å. One P lies on a 4-fold site of Ge, with 3 Si at 2.33 Å and 1 Ga at 2.44 Å. Those two atoms are 2.44 Å apart.", "energy_eV": {"HSE06": 392.091}, "of_which_Kumagai_Oba_correction_eV": 0, "nearest_atoms": ["Ga 0.70 0.70 0.70", "P -0.70 -0.70 -0.70", "Si -2.03 -2.03 0.67", "Si 0.67 -2.03 -2.03", "Si -2.03 0.67 -2.03", "Ge 2.11 2.11 -0.70", "Ge -0.70 2.11 2.11", "Ge 2.11 -0.70 2.11"]}], "search": {"charges_tried": [-2, -1, 0, 1, 2], "r2SCAN_relaxations_in_the_small_cell": 198, "r2SCAN_relaxations_in_the_main_cell": 10, "HSE06_relaxations": 1}, "host_crystal": {"lattice": "relaxed in r²SCAN", "primitive_cell_Å": ["2.7725 -2.7725 0.0000", "-2.7725 0.0000 -2.7724", "2.7725 2.7725 0.0000"], "atoms_Å": ["Ge 2.7725 2.7725 0.0000", "Si 1.3863 -1.3863 -1.3862"], "static_permittivity_in_r2SCAN_xx_yy_zz": [13.0, 13.0, 13.0], "supercells": {"small": {"atoms": 64, "nearest_image_Å": 11.1}, "main": {"atoms": 216, "nearest_image_Å": 16.6, "matrix": [[3, 6, 3], [3, 0, 3], [3, 0, -3]], "k_point": [0.23, -0.23, -0.25]}, "large": {"atoms": 512, "nearest_image_Å": 22.2}}}, "run_times": ["search of many r²SCAN relaxations, four at a time, in the small cell, 9 runs (64 atoms): 397 to 1,798 s each on 16 vCPUs (AMD EPYC).", "r²SCAN relaxation, in the main cell, 12 runs: 5 to 8 s each on one H100.", "HSE06 band edges, in the primitive cell (2 atoms): 12 s on 32 vCPUs (AMD EPYC).", "r²SCAN band edges, in the primitive cell, 2 runs (2 atoms): 7 to 19 s each on 32 vCPUs (AMD EPYC).", "HSE06 relaxation, in the main cell, 2 runs: 10 to 12 s each on one H100.", "r²SCAN single point, in the main cell on 2×2×2 k-points, 6 runs: 7 to 14 s each on one H100.", "r²SCAN single point, in the main cell: 4 s on one H100.", "r²SCAN relaxation, in the large cell, 2 runs: 13 to 16 s each on one H100."]}